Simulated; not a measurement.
{"formula": "Ni2PtNpO8", "space_group": "Cmmm", "property": "relaxed structure and formation energy", "method": {"name": "r²SCAN+U (U = 2.4 eV on Ni)", "program": "dft", "known_error": "On oxides and halides with a U in our tests, it missed measured formation enthalpies by 0.03 eV per atom and volumes by 1% on average."}, "notes": ["A learned potential took the relaxation's first steps, and DFT finished it. No distortion of lower symmetry was looked for, except any that an order of spins or orbitals brings, so the crystal may be unstable against one.", "The values with spin–orbit coupling rest on a further run, with no atom moved and the spins started along c. All the others leave it out. With Pa to Cm we haven't tested the coupling's effect on the formation energy against measurement, and it can differ much between functionals and between programs.", "The hull is built from a list of measured and predicted phases of these elements, in the same method. Most of those were relaxed by a learned potential and then loosely by DFT, which in a few left the potential's cell as it was.", "The energies of the metals with a U, and of O₂, F₂ and Cl₂, each have a shift that is fitted to measured formation enthalpies.", "The states at the Fermi level are averaged over about 0.1 eV.", "A label such as O1 counts that element's sites, in the structure's order.", "Our list of phases has no other structure of this formula, so none was compared.", "A partly filled 5f shell has several states in r²SCAN, and a calculation can end in one that is up to 0.1 eV per atom above the lowest, with another gap and another ranking of the magnetic orders.", "The moments on neptunium are the spins alone, without the orbital moment, which opposes the spin and is usually as large or larger. The real moments on neptunium, and their order, may be quite different, or they may vanish.", "Neptunium has no stable isotope, so this crystal is radioactive.", "r²SCAN puts the filled 5f levels of neptunium too high and the empty ones too low, which can close a gap, and then makes its magnetic order unreliable.", "r²SCAN+U can choose the wrong magnetic order, or give one to a crystal that really has none."], "caution": "Some of these results are doubtful; see the notes after them.", "structure": {"cell": {"a": 6.404, "b": 6.703, "c": 6.248}, "sites": [["Ni", "4k", 0, 0, 0.2406], ["Pt", "2b", 0.5, 0, 0], ["Np", "2c", 0.5, 0, 0.5], ["O", "4g", 0.2003, 0, 0], ["O", "4h", 0.1918, 0, 0.5], ["O", "8n", 0, 0.3019, 0.2397]], "relaxed_in": "r²SCAN+U (U = 2.4 eV on Ni)", "before_relaxation": {"source": "a calculated one from the Alexandria database", "space_group": "Cmmm", "cell": {"a": 6.519, "b": 6.853, "c": 6.276}, "sites": [["Ni", "4k", 0, 0, 0.2401], ["Pt", "2b", 0.5, 0, 0], ["Np", "2c", 0.5, 0, 0.5], ["O", "4g", 0.2011, 0, 0], ["O", "4h", 0.1997, 0, 0.5], ["O", "8n", 0, 0.3039, 0.2447]]}}, "values": {"formation_energy_eV_per_atom": -1.596, "energy_above_hull_meV_per_atom": 37, "band_gap_eV": 0.0, "states_at_fermi_level_per_eV_per_atom": 0.23, "unenhanced_sommerfeld_coefficient_mJ_per_K2_per_mol_of_atoms": 0.55, "density_g_per_cm3": 8.39, "volume_Å3_per_atom": 11.17, "magnetic_order": "ferromagnetic", "kind_of_order_is_decided_in_this_method": true, "net_moment_μB_per_formula_unit": 5.0, "formation_energy_with_spin_orbit_eV_per_atom": -1.629, "band_gap_with_spin_orbit_eV": 0.0, "states_at_fermi_level_with_spin_orbit_per_eV_per_atom": 0.42, "dimensions_of_bonding": 3, "is_polar": false, "nearest_neighbours_Å": {"Pt–O": 1.92, "Np–O": 1.97, "Ni–O": 1.98}, "neighbours": {"Ni": "6 O (2 at 1.98, 2 at 2.02 and 2 at 2.03 Å) [NiO₆ octahedron, angles 74 to 102°]", "Pt": "6 O (2 at 1.92 and 4 at 2.00 Å) [PtO₆ octahedron, angles 83 to 97°]", "Np": "6 O (2 at 1.97 and 4 at 2.10 Å) [NpO₆ octahedron, angles 78 to 102°]", "O1": "1 Pt at 1.92 Å and 2 Ni at 1.98 Å", "O2": "1 Np at 1.97 Å and 2 Ni at 2.03 Å", "O3": "1 Pt at 2.00 Å, 1 Ni at 2.02 Å and 1 Np at 2.10 Å"}, "shortest_distances_of_other_pairs_Å": {"Ni–Ni": 3.01, "Pt–Np": 3.12, "Ni–Pt": 3.54, "Ni–Np": 3.59}, "lowest_mixture_of_other_formulas": [{"formula": "NiNpO4", "space_group": "P2_1/c", "share_of_atoms": 0.5, "formation_energy_eV_per_atom": -2.489, "structure_is_from": "Alexandria"}, {"formula": "PtO2", "space_group": "Pnnm", "share_of_atoms": 0.25, "formation_energy_eV_per_atom": -0.724, "structure_is_from": "the Materials Project"}, {"formula": "Ni7O8", "space_group": "Fm-3m", "share_of_atoms": 0.179, "formation_energy_eV_per_atom": -1.166, "structure_is_from": "our own calculations"}, {"formula": "O2", "share_of_atoms": 0.071}], "energy_above_that_mixture_meV_per_atom": 37}, "notes_on_the_results": {"notes": ["Through its 6 O, Ni shares edges with 2 Ni, and corners with 4 Pt and 4 Np. Through its 6 O, Pt shares edges with 2 Np, and corners with 8 Ni. Through its 6 O, Np shares edges with 2 Pt, and corners with 8 Ni.", "The formation energy is relative to Ni's fitted energy, fcc Pt, α-Np and O₂'s fitted energy.", "Occupations of the d shells' natural orbitals, out of 1 for each spin, with U = 2.4 eV on Ni: Ni, majority 1.00, 0.99 × 2, 0.97, 0.93 and minority 0.99, 0.98, 0.97, 0.19, 0.17.", "The electrons with a U may settle in several states, and this is the lowest that a search found in this cell.", "The crystal comes out as a metal with its U, which suits insulators: a U favours moments, and an order of charges or orbitals that would open a gap can be missed."]}, "run_times": {"relaxation_and_ground_state": ["The learned potential PET-OMat, first guess at the structure, which DFT may not use (12 atoms): 14 s on 4 vCPUs (AMD EPYC).", "r²SCAN+U single point, 14 runs (12 atoms): from 13 s (36 k-points, spin-polarised, light settings) to 82 s (256 k-points, spin-polarised, light settings) on 4 vCPUs (Intel Xeon), summing to 12 min.", "r²SCAN+U single point, 39 runs (spin-polarised): from 23 s (24 atoms, 96 k-points, light settings) to 5.7 min (48 atoms, 160 k-points) on 16 vCPUs, summing to 60 min.", "r²SCAN+U search for the lowest filling of the orbitals, 2 runs (12 atoms, spin-polarised, light settings): 14 s (32 k-points) and 3.4 min (3×3×3 k-mesh) on 4 vCPUs (Intel Xeon).", "r²SCAN+U relaxation, 5 runs: from 77 s (12 atoms, 300 k-points, spin-polarised, 6 steps) to 11 min (48 atoms, 160 k-points, spin-polarised, 5 steps) on 16 vCPUs (Intel Xeon), summing to 22 min.", "r²SCAN+U single point with band energies, 2 runs (12 atoms, 640 k-points, spin-polarised): 40 s (bands at 272 k-points) and 51 s (bands at 30 k-points) on 16 vCPUs (Intel Xeon).", "r²SCAN+U single point with density of states (12 atoms, 245 k-points, 1,960-point k-mesh for the density of states, spin-polarised): 39 s on 16 vCPUs (Intel Xeon).", "r²SCAN+U+SOC single point with density of states (12 atoms, 245 k-points, 1,960-point k-mesh for the density of states): 2.8 min on 16 vCPUs (Intel Xeon).", "Together these used 24 vCPU-hours."]}}